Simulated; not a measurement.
{"formula": "SrCoF6", "space_group": "R-3", "property": "band gap and magnetic moments under pressure", "method": {"name": "r²SCAN+U (U = 2.3 eV on Co), from cells of slightly less and more volume with the shape and atoms relaxed, at 0 K", "program": "dft", "known_error": "In our tests of r²SCAN on nine mostly stiff crystals without moments, the gap's dE/d ln V was on average 1.0 eV from the measured one and its dE/dP 7 meV per GPa, though a soft crystal's error per GPa can be many times that, and those tests say nothing of a magnet's slopes."}, "notes": ["The remaining notes are on the crystal's structure and ground state.", "In our tests on five chlorides and bromides, the gap in r²SCAN with a U was up to 1.5 eV too narrow. We have tested no fluoride, whose gap may be several eV too narrow.", "r²SCAN+U can choose the wrong magnetic order, or give one to a crystal that really has none."], "caution": "Some of these results are doubtful; see the notes after them.", "values": {"gap_slope_with_pressure_meV_per_GPa": -42.8, "gap_slope_with_log_volume_eV": 1.05, "least_direct_gap_slope_with_log_volume_eV": 0.65, "log_moment_slope_with_log_volume": 0.13, "hydrostatic_bulk_modulus_GPa": 24.6}, "structure": {"cell": {"a": 5.166, "c": 14.229}, "sites": [["Sr", "3a", 0, 0, 0], ["Co", "3b", 0, 0, 0.5], ["F", "18f", 0.0287, 0.4145, 0.0944]], "relaxed_in": "r²SCAN+U (U = 2.3 eV on Co)", "starting_structure": "a calculated one from the Open Quantum Materials Database"}, "ground_state": {"method": "r²SCAN+U", "program": "dft", "energy_above_hull_meV_per_atom": 38, "band_gap_eV": 2.11, "magnetic_order": "ferromagnetic", "kind_of_order_is_decided_in_this_method": false}, "notes_on_the_results": {"notes": ["With 2% less and more volume (steps of 0.02 in ln V), and the shape and atoms relaxed, in the same magnetic order, the pressure changes by +0.54 and −0.45 GPa, which is a bulk modulus of 24.6 GPa. Each 1% of volume changes a by 0.39% and c by 0.23%.", "The r²SCAN+U gap changes by −22 meV when squeezed and by +20 meV when stretched, so dE/d ln V is 1.05 eV and dE/dP is −42.8 meV per GPa.", "The least direct gap changes by −13 meV when squeezed and by +13 meV when stretched, so its dE/d ln V is 0.65 eV and its dE/dP is −26.3 meV per GPa.", "The integral of the spin density's size, which is 0.16 μB per atom, changes by −0.28% when squeezed and by +0.25% when stretched, so d ln m/d ln V is 0.13. The net moment doesn't change.", "A slope of under 1 eV in the volume is within the method's error, so even its sign is unsure.", "The remaining notes are on the crystal's structure and ground state.", "The crystal lies 38 meV per atom above another structure of this formula, one built by analogy with a form of SrNiF₆, in space group R-3m.", "The magnetic order is undecided, since the lowest states are too close to rank with confidence.", "The gap depends on the order: in r²SCAN+U and on the same k-points, another state, with opposed spins and no net moment, has a gap that is 0.15 eV wider."]}, "run_times": {"this_property": ["r²SCAN+U relaxation in a fixed cell, 7 runs (8 atoms, 7×7×7 k-mesh, spin-polarised): from 13 s (2 steps) to 22 s (4 steps) on 16 vCPUs (Intel Xeon), summing to 2.1 min.", "r²SCAN+U single point with band energies, 3 runs (8 atoms, 7×7×7 k-mesh, bands at 52 k-points, spin-polarised): 7 to 11 s each on 16 vCPUs (Intel Xeon), summing to 27 s.", "Together these used 41 vCPU-minutes."]}}